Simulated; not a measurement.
{"formula": "RhSbS", "space_group": "P2_13", "property": "electric field gradients and quadrupole couplings", "method": {"name": "r²SCAN", "program": "our DFT code", "known_error": "In our tests on 74 crystals, 83 quadrupole couplings of various elements lay typically 10% from the measured ones, and within 25% four times in five, though small ones can be far off."}, "notes": ["The gradients are for atoms at rest. Vzz is the tensor's principal value of largest size. A coupling is the size of eQVzz/h, for the isotope's tabulated quadrupole moment Q (Stone, IAEA, INDC(NDS)-0833, 2021).", "Spin–orbit coupling is left out, which can move the gradients at and beside Sb. In our tests it moved some heavy elements' by next to nothing, and Bi's in Bi₂Se₃ by over half."], "caution": "The crystal's structure or ground state is in some doubt; see the notes after the results.", "values": {"sites": {"Rh": {"Vzz_1e21_V_per_m2": -2.85, "asymmetry": 0.0}, "Sb": {"Vzz_1e21_V_per_m2": 39.4, "asymmetry": 0.0, "Vzz_axis": "along ⟨111⟩ (towards a neighbouring S)", "isotope": "121Sb", "quadrupole_coupling_size_MHz": 517, "highest_NQR_line_MHz": 155}, "S": {"Vzz_1e21_V_per_m2": 3.96, "asymmetry": 0.0, "isotope": "33S", "quadrupole_coupling_size_MHz": 6.65, "highest_NQR_line_MHz": 3.32}}}, "structure": {"cell": {"a": 6.07}, "sites": [["Rh", "4a", 0.261, 0.261, 0.261], ["Sb", "4a", 0.6296, 0.6296, 0.6296], ["S", "4a", 0.8674, 0.8674, 0.8674]], "relaxed_in": "r²SCAN", "starting_structure": "a calculated one from the Materials Project"}, "ground_state": {"method": "r²SCAN", "program": "our DFT code", "energy_above_hull_meV_per_atom": 0, "magnetic_order": "none"}, "notes_on_the_results": {"notes": ["By Löwdin's projections, Sb's p orbital along the axis of Vzz holds 0.75 electrons, and the two across it 1.12 each on average. These counts move charge from anions to cations, so they compare only between sites with like neighbours, and to about 0.03 electron. They can explain a change of tens of percent in a gradient, but no smaller one.", "The remaining notes are on the crystal's structure and ground state.", "Only estimates put some other structures of this formula higher, so one may still be lower. They rest partly on a stored DFT result in VASP's r²SCAN+D3, shifted by a fit to the scale of our DFT code's r²SCAN, and partly on a structure that a learned potential relaxed, and DFT didn't.", "Without spin–orbit coupling, a narrow gap in r²SCAN of a compound of Sb, Te, Hg or Tl can be too wide as well as too narrow."]}, "run_times": {"this_property": ["Our DFT code, r²SCAN single point with electric field gradients (12 atoms, 250 k-points): 7 s on 4 vCPUs (AMD EPYC).", "Our DFT code, r²SCAN single point (12 atoms, 250 k-points): 9 s on 4 vCPUs (AMD EPYC).", "Together these used 64 vCPU-seconds."]}}